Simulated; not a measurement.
{"formula": "C14H13BrN2OS", "space_group": "P-1", "property": "relaxed structure and formation energy", "method": {"name": "r²SCAN+rVV10", "program": "dft", "known_error": "On molecular and organic crystals with hydrogen in our tests, none with a Hubbard U, it put 14 formation energies 0.1 eV per atom below their measured enthalpies, and made volumes 5% too small, on average. Its competing phases and elements may have used any of our builds. Put on one zero, their energies agreed within 0.13 meV per atom in nine of ten, but about one magnetic run in fifty ended in another state."}, "notes": ["The hull is built from a list of measured and predicted phases of these elements, in the same method. Most of those were relaxed by a learned potential and then loosely by DFT, which in a few left the potential's cell as it was.", "The formation energy leaves out zero-point energy, which matters with so much hydrogen, and in our tests those of compounds rich in N–H bonds lay 0.06 to 0.19 eV per atom below their measured enthalpies.", "The cohesive energy is relative to free atoms, and not to free molecules.", "An organic compound can lie far above the hull and still keep, since its bonds change only over high barriers.", "The groups are judged by their atoms' distances, and leave out bonds to metals.", "A label such as C1 counts that element's sites, in the structure's order.", "The formation energy is relative to graphite, H₂ molecules, O₂ molecules, N₂ molecules, orthorhombic S₈ and solid Br₂.", "Our list of phases has no other structure of this formula, so none was compared.", "In a crystal of molecules, the gap in r²SCAN+rVV10 was typically 35 to 45% narrower than by G₀W₀ in our tests."], "structure": {"cell": {"a": 6.98, "b": 7.99, "c": 12.927, "alpha": 105.4, "beta": 91.68, "gamma": 103.27}, "sites": [["C", "2i", 0.0131, 0.3721, 0.1159], ["C", "2i", 0.0717, 0.4968, 0.2162], ["C", "2i", 0.1566, 0.3268, 0.0494], ["C", "2i", 0.2708, 0.5778, 0.2491], ["C", "2i", 0.2722, 0.8741, 0.6782], ["C", "2i", 0.2996, 1.0043, 0.3134], ["C", "2i", 0.3323, 0.7209, 0.3563], ["C", "2i", 0.3312, 0.2769, 0.5763], ["C", "2i", 0.3565, 0.4019, 0.0817], ["C", "2i", 0.3736, 0.0425, 0.6532], ["C", "2i", 0.3921, 0.1698, 0.281], ["C", "2i", 0.404, 0.8291, 0.7576], ["C", "2i", 0.4123, 0.529, 0.181], ["C", "2i", 0.4256, 0.8996, 0.3397], ["H", "2i", 0.0384, 0.4664, 0.7305], ["H", "2i", 0.1419, 0.6884, 0.9107], ["H", "2i", 0.1081, 0.1046, 0.6245], ["H", "2i", 0.1296, 0.8866, 0.7077], ["H", "2i", 0.2005, 0.7288, 0.3993], ["H", "2i", 0.2372, 0.765, 0.6028], ["H", "2i", 0.2883, 0.1834, 0.2207], ["H", "2i", 0.3354, 0.6975, 0.767], ["H", "2i", 0.4003, 0.2836, 0.3521], ["H", "2i", 0.4171, 0.9271, 0.8366], ["H", "2i", 0.4138, 0.5756, 0.4581], ["H", "2i", 0.4666, 0.3631, 0.0294], ["H", "2i", 0.4314, 0.4095, 0.7955], ["O", "2i", 0.1185, 0.9607, 0.3178], ["N", "2i", 0.2574, 0.1384, 0.6193], ["N", "2i", 0.4729, 0.6755, 0.424], ["S", "2i", 0.1777, 0.3749, 0.5245], ["Br", "2i", 0.0768, 0.1666, 0.9097]], "relaxed_in": "r²SCAN+rVV10", "before_relaxation": {"source": "a measured one from the Crystallography Open Database", "space_group": "P-1", "cell": {"a": 7.04, "b": 8.186, "c": 13.286, "alpha": 105.33, "beta": 91.28, "gamma": 103.85}, "sites": [["C", "2i", 0.0205, 0.3738, 0.1163], ["C", "2i", 0.0763, 0.4943, 0.2134], ["C", "2i", 0.1586, 0.3298, 0.0523], ["C", "2i", 0.2714, 0.5708, 0.2475], ["C", "2i", 0.2726, 0.8891, 0.678], ["C", "2i", 0.3007, 0.9915, 0.313], ["C", "2i", 0.3316, 0.7096, 0.3511], ["C", "2i", 0.3354, 0.2866, 0.5812], ["C", "2i", 0.3538, 0.4003, 0.0842], ["C", "2i", 0.3759, 0.0551, 0.6545], ["C", "2i", 0.3965, 0.1566, 0.2867], ["C", "2i", 0.4013, 0.8411, 0.7514], ["C", "2i", 0.4095, 0.5213, 0.1814], ["C", "2i", 0.4253, 0.8861, 0.3369], ["H", "2i", 0.0197, 0.476, 0.7436], ["H", "2i", 0.112, 0.6772, 0.9053], ["H", "2i", 0.1378, 0.1249, 0.6297], ["H", "2i", 0.1525, 0.9036, 0.7094], ["H", "2i", 0.2139, 0.7176, 0.3881], ["H", "2i", 0.2374, 0.7953, 0.6133], ["H", "2i", 0.3129, 0.1722, 0.2328], ["H", "2i", 0.3394, 0.7251, 0.7574], ["H", "2i", 0.4084, 0.2547, 0.3484], ["H", "2i", 0.4149, 0.9232, 0.8204], ["H", "2i", 0.4223, 0.6, 0.4568], ["H", "2i", 0.4483, 0.3674, 0.0411], ["H", "2i", 0.4576, 0.4296, 0.7973], ["O", "2i", 0.1229, 0.9472, 0.3167], ["N", "2i", 0.2617, 0.1515, 0.6228], ["N", "2i", 0.4706, 0.6637, 0.4168], ["S", "2i", 0.1844, 0.3788, 0.5286], ["Br", "2i", 0.0808, 0.1737, 0.9165]]}}, "values": {"formation_energy_eV_per_atom": -0.097, "energy_above_hull_meV_per_atom": 212, "cohesive_energy_eV_per_atom": 4.95, "band_gap_eV": 2.74, "gap_is_direct": false, "least_direct_gap_eV": 2.77, "density_g_per_cm3": 1.66, "volume_Å3_per_atom": 10.52, "magnetic_order": "none", "covalent_groups_of_non_metals_per_formula_unit": {"C14H13BrN2OS": 1}, "dimensions_of_bonding": 0, "is_polar": false, "nearest_neighbours_Å": {"H–N": 1.02, "C–H": 1.08, "C–O": 1.24, "C–N": 1.33, "C–C": 1.36, "C–S": 1.68, "C–Br": 1.9}, "neighbours": {"C1, C2, C9 and C13": "1 H at 1.08 to 1.09 Å and 2 C at 1.39 to 1.40 Å (C–C–C 119 to 121°)", "C3": "2 C at 1.39 Å (121° apart) and 1 Br at 1.90 Å", "C4 and C14": "3 C at 1.36 to 1.52 Å", "C5, C11 and C12": "2 H at 1.09 to 1.10 Å (106 to 108° apart) and 2 C at 1.49 to 1.52 Å (C–C–C 111 to 113°)", "C6": "1 O at 1.24 Å and 2 C at 1.44 and 1.50 Å", "C7": "1 H at 1.09 Å, 1 N at 1.46 Å and 2 C at 1.50 and 1.52 Å", "C8": "2 N at 1.33 and 1.37 Å (116° apart) and 1 S at 1.68 Å", "C10": "2 C at 1.36 and 1.49 Å and 1 N at 1.37 Å", "H1, H2, H4, H5, H6, H7, H8, H9, H10, H12 and H13": "1 C at 1.08 to 1.10 Å", "H3": "1 N at 1.02 Å, facing 1 O at 1.80 Å (N–H···O 158°)", "H11": "1 N at 1.02 Å, facing 1 S at 2.37 Å (N–H···S 160°)", "O": "1 C at 1.24 Å", "N1 and N2": "1 H at 1.02 Å and 2 C at 1.33 to 1.46 Å (C–N–C 123 to 124°)", "S": "1 C at 1.68 Å", "Br": "1 C at 1.90 Å"}, "lowest_mixture_of_other_formulas": [{"formula": "C", "share_of_atoms": 0.414}, {"formula": "NH4Br", "space_group": "P-43m", "share_of_atoms": 0.188, "formation_energy_eV_per_atom": -0.6, "structure_is_from": "the Materials Project"}, {"formula": "(NH4)2S", "space_group": "Fm-3m", "share_of_atoms": 0.129, "formation_energy_eV_per_atom": -0.377, "structure_is_from": "OQMD"}, {"formula": "CH4", "space_group": "I-43m", "share_of_atoms": 0.117, "formation_energy_eV_per_atom": -0.258, "structure_is_from": "the Materials Project"}, {"formula": "H2O", "space_group": "R-3", "share_of_atoms": 0.094, "formation_energy_eV_per_atom": -1.067, "structure_is_from": "the Materials Project"}, {"formula": "(NH4)2S5", "space_group": "P2_1/c", "share_of_atoms": 0.059, "formation_energy_eV_per_atom": -0.3, "structure_is_from": "the Materials Project"}], "energy_above_that_mixture_meV_per_atom": 212}, "measured": ["Measured at an unlisted temperature: a = 7.040 Å, b = 8.186 Å, c = 13.286 Å, α = 105.33°, β = 91.28° and γ = 103.85° (Xie et al., Acta Crystallographica E, 2009; COD 2222948). The relaxed volume is 5.7% smaller. In the measured cell, the relaxed fractional coordinates put every atom but H within 0.16 Å of its measured place, and every H within 0.29 Å. A measured place of H is often rough, above all where it was found with X-rays, which hardly see H and put it too near the atom that it is bonded to."], "notes_on_the_results": {"notes": ["DFT reaches this structure both by itself and after a learned potential has taken the relaxation's first steps. No distortion of lower symmetry was looked for, except any that an order of spins or orbitals brings, so the crystal may be unstable against one.", "Its volume ends 6% smaller than in the measured structure from which it began. The calculation leaves out thermal and zero-point expansion.", "The strongest bonds, judged by their lengths, form separate C₁₄H₁₃ON₂SBr groups, and the shortest contact between those is H–O at 1.80 Å. Between atoms other than H it is O–N at 2.77 Å.", "No moments survive from a start with parallel spins.", "The band gap is indirect, from a point near k = (0.39, −0.52, 0.61) to the zone-boundary point k = (0.5, −0.5, 0). At their nearest, the two edges' k-points lie 0.24 Å⁻¹ apart. The least direct gap lies at a point near k = (0.44, −0.51, 0.44). Here k is in the reciprocal axes of the conventional cell."]}, "run_times": {"relaxation_and_ground_state": ["The learned potential PET-MAD, first guess at the structure, which DFT may not use (64 atoms): 48 s on 4 vCPUs (AMD EPYC).", "r²SCAN+rVV10 single point, 2 runs (64 atoms, 18 k-points, spin-polarised): 16 s each on 16 vCPUs (AMD EPYC).", "r²SCAN+rVV10 relaxation, 3 runs (64 atoms): from 21 s (12 k-points, 11 steps) to 35 s (18 k-points, 14 steps) on 16 vCPUs (AMD EPYC), summing to 84 s.", "r²SCAN+rVV10 single point with band energies, 2 runs (64 atoms, 18 k-points): 16 s (bands at 44 k-points) and 29 s (bands at 95 k-points) on 16 vCPUs (AMD EPYC).", "Together these used 46 vCPU-minutes."]}}